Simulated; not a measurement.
{"formula": "BaPdSi2", "space_group": "Pmmn", "property": "Bader charges", "method": {"name": "r²SCAN, with Bader's analysis of the density", "program": "our DFT code", "known_error": "In our tests on over 100 crystals, our DFT code's and VASP's mean charges of an element differed by 0.01 e in the median, and by about 0.3 e at most, in perchlorates, where our DFT code's match a calculation with all the electrons."}, "notes": ["A Bader charge is not an oxidation state: in a salt it's usually smaller, and in an alloy it also counts how the atoms share the space.", "Our own script averages the atoms' charges, and gives any maximum of the density on a bond between two like atoms of a non-metal or metalloid to those atoms.", "Electrons between the atoms, as in an electride, count as an atom's unless the density has a maximum there."], "values": {"mean_charges_e": {"Ba": 1.21, "Pd": -1.05, "Si": -0.08}, "mean_basin_volumes_Å3": {"Ba": 28.3, "Pd": 22.6, "Si": 20.2}}, "structure": {"origin_choice": 2, "cell": {"a": 4.19, "b": 6.725, "c": 6.485}, "sites": [["Ba", "2a", 0.25, 0.25, 0.1198], ["Pd", "2b", 0.25, 0.75, 0.4182], ["Si", "4e", 0.25, 0.0557, 0.6316]], "relaxed_in": "r²SCAN", "starting_structure": "a calculated one from the Open Quantum Materials Database"}, "ground_state": {"method": "r²SCAN", "program": "our DFT code", "energy_above_hull_meV_per_atom": 20, "magnetic_order": "none"}, "run_times": {"this_property": ["Our DFT code, r²SCAN single point with Bader charges (8 atoms, 504 k-points): 21 s on 4 vCPUs (AMD EPYC)."]}}